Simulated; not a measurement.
{"what": "The passage of one Sr atom through graphene with a divacancy whose 4 rim atoms are replaced by N and O in turn.", "series": ["Metals through graphene with a divacancy whose 4 rim atoms are replaced by N and O in turn (the metal changes)", "Sr through openings in graphene (the opening changes)"], "method": "Plane-wave PAW DFT in our DFT code, with a smooth cutoff about 540 eV, Gaussian smearing of 0.05 eV, a dipole correction and a search for lower electronic states at each minimum and top. Structures, and every value that names no other method, are from r²SCAN+rVV10 on a shifted 2×2 k-mesh, at its own lattice constant. The values of HSE06+rVV10, rev-vdW-DF2, RPBE are single points at those structures, and not their own minima or saddles. HSE06's rVV10 has our DFT code's own fitted damping. RPBE has no dispersion. Each value under energies includes the change that r²SCAN+rVV10 gave on a shifted 4×4 k-mesh. The periodic cell is neutral, with one guest, and the sheet free-standing, with no substrate, metal film or field. Energies are static, with no zero-point or thermal terms, and with collinear spin and no spin–orbit coupling.", "search": "The learned potential PET-MAD-S 1.6 proposed the structures: it dropped the atom on up to ten spots of each face (or of one, where they're alike) and put it at 16 random places in the sheet, all within 2.5 Å of the defect's middle, and relaxed 15 ways through, of which 2 had their minima relaxed in DFT. The minima and tops given here were then relaxed in r²SCAN+rVV10, with every atom free and the cell fixed, the tops by a climbing elastic band. The atom was also dropped into the widest channel in r²SCAN+rVV10 itself. The path is the lowest over all those hops, which may be joined through copies by symmetry. Hops that looked far lower than the highest weren't climbed. No path was tried on which the atom stays behind in place of one of the sheet's, so a lower route may exist.", "lab_check": "The barriers are unchecked, as we found no measured one for a metal's passage through a known opening. Against related measurements, mostly on supported sheets or bulk crystals, r²SCAN+rVV10 missed two of our marks. Taking a top under the free atom's energy plus 0.3 eV as passable, it gave 4 of 5 reported outcomes (3 of them inferred with DFT's help), but not the only one that was blocked, Au at bilayer silica. For K on graphene it gave a binding 46% (0.46 eV) stronger, and a height just over 7% lower, than those on graphite, against marks of 25% and 7%. It met our marks on 6 bond lengths in graphene's holes (1.2% off on average; 4 are EXAFS fits of N-doped carbon powders) and on adatoms' sites and magnetism (5 of 6 right, but not Co's site).", "known_errors": "The search can miss a lower path or minimum. A second one, with other random starts and twice the effort, moved 5 of 58 random cases' barriers by over 0.1 eV: one down by 0.4 eV (53%), and four up by 8 to 14%. Another learned potential led DFT to a barrier over 0.1 eV lower in 2 of 27 (by 4 to 5%), and to such a deeper minimum in 1 of 28 (by 7% of its binding). Cells about twice as large moved 10 barriers by 0.05 eV on average (1.5% of their mean, but 45% of the smallest), and their binding energies by up to 7%, though the cases that depend most on the k-mesh weren't among them. In 4 cases VASP, on the same structures, differed by up to 0.02 eV in the barrier (at most 8%) and up to 0.13 eV in the binding energy (29% of that one).", "definitions": "A minimum counts if the guest has pulled none of the sheet's atoms from its place and lies within 3.3 Å of the defect's axis, or else only where no other was found. A landing is the lowest such one that an atom dropped from that side relaxed into, which can lie within the sheet, or at which the proposed paths stopped at over 0.5 Å from the middle on that side, if the way from there has the same top. A barrier is the path's top over that landing, so it leaves out the energy to get away again afterwards. The binding energy is the free atom's and the empty sheet's, less that of the deepest minimum that counts, which needn't lie on the path. A height is over the sheet's middle plane, as that lies about the atom. The solid metal is fcc Sr.", "empty_sheet": {"cell": "C66O2N2", "unstrained_lattice_constant_A": 2.455, "faces_are_alike": true, "widest_straight_channel_radius_to_the_nuclei_A": 1.89, "buckling_A": 0.01, "cell_moment_muB": {"r²SCAN+rVV10": 0.0, "HSE06+rVV10": 0.0, "rev-vdW-DF2": 0.0, "RPBE": 0.0}, "work_function_of_the_upper_face_eV": 4.34, "about": "This is the lowest form that was found from starts near the plain cut. One whose atoms have hopped to other sites could be lower.", "largest_move_as_the_opening_relaxed_A": 0.11}, "free_atom_moment_muB": {"r²SCAN+rVV10": 0.0, "HSE06+rVV10": 0.0, "rev-vdW-DF2": 0.0, "RPBE": 0.0}, "outcome": "In r²SCAN+rVV10 the opening holds the atom 2.8 eV more tightly than the perfect sheet does, so getting away costs more than passing.", "energies": {"barrier_from_above_eV": {"r²SCAN+rVV10": 1.94, "HSE06+rVV10": 2.1, "rev-vdW-DF2": 1.8, "RPBE": 1.49}, "binding_energy_eV": {"r²SCAN+rVV10": 4.04, "HSE06+rVV10": 3.78, "rev-vdW-DF2": 3.49, "RPBE": 2.7}, "top_over_the_free_atom_eV": {"r²SCAN+rVV10": -2.1, "HSE06+rVV10": -1.69, "rev-vdW-DF2": -1.69, "RPBE": -1.2}, "deepest_minimum_over_the_solid_metal_eV": {"r²SCAN+rVV10": -2.06}, "top_over_the_solid_metal_eV": {"r²SCAN+rVV10": -0.12}, "deepest_minimum_over_an_adatom_on_the_perfect_sheet_eV": {"r²SCAN+rVV10": -2.79, "HSE06+rVV10": -2.77, "rev-vdW-DF2": -2.56, "RPBE": -2.33}, "top_over_an_adatom_on_the_perfect_sheet_eV": {"r²SCAN+rVV10": -0.85, "HSE06+rVV10": -0.67, "rev-vdW-DF2": -0.76, "RPBE": -0.84}}, "agreement": {"barrier_from_above": "The 4 functionals span 0.61 eV (31% of r²SCAN+rVV10's value), and agree on the sign.", "binding_energy": "The 4 functionals span 1.34 eV (33% of r²SCAN+rVV10's value), and agree on the sign.", "top_over_the_free_atom": "The 4 functionals span 0.90 eV (43% of r²SCAN+rVV10's value), and agree on the sign."}, "rates": {"about": "log₁₀ of the passages a second of an atom at the upper landing, by Arrhenius's law with an assumed, and not calculated, attempt frequency of 10¹³ per second. It leaves out getting away on the far side, and the atom's leaving by easier ways.", "at_100_C": {"r²SCAN+rVV10": -13.2, "HSE06+rVV10": -15.4, "rev-vdW-DF2": -11.3, "RPBE": -7.1, "spread_in_decades": 8.2}, "at_400_C": {"r²SCAN+rVV10": -1.5, "HSE06+rVV10": -2.7, "rev-vdW-DF2": -0.5, "RPBE": 1.8, "spread_in_decades": 4.6}}, "landing_from_above": {"height_A": 1.46, "nearest_neighbours_A": {"N": [2.37, 2.38], "O": [2.41, 2.43], "C": [2.87, 2.88]}, "guest_hirshfeld_moment_muB": 0.0, "guest_bader_charge_e": 1.62, "largest_move_of_a_sheet_atom_A": 0.34, "cell_moment_muB": {"r²SCAN+rVV10": 0.0, "HSE06+rVV10": 0.0, "rev-vdW-DF2": 0.0, "RPBE": 0.0}, "work_function_of_the_upper_face_eV": 2.71}, "top_of_the_path": {"height_A": 0.23, "nearest_neighbours_A": {"N": [2.3, 2.38], "O": [2.39, 2.55], "C": [2.52, 2.52, 2.67]}, "guest_hirshfeld_moment_muB": 0.0, "guest_bader_charge_e": 1.57, "sheet_bonds_opened": ["C–O from 1.37 to 2.95 Å"], "largest_move_of_a_sheet_atom_A": 2.09, "cell_moment_muB": {"r²SCAN+rVV10": 0.0, "HSE06+rVV10": 0.0, "rev-vdW-DF2": 0.0, "RPBE": 0.0}, "work_function_of_the_upper_face_eV": 4.25, "energy_of_bending_the_sheet_alone_eV": 4.5}, "path": {"about": "From above to below, in r²SCAN+rVV10, without the finer mesh. Energies count from the landing from above, and the images' include the smearing's entropy.", "steps": [{"minimum_eV": 0.0, "height_A": 1.46, "nearest_neighbours_A": {"N": [2.37, 2.38], "O": [2.41, 2.43], "C": [2.87, 2.88]}}, {"hop": "climbed", "top_eV": 1.99, "images_height_A": [1.46, 1.41, 1.4, 1.22, 0.23, -0.9, -1.08], "images_eV": [0.0, 0.51, 1.26, 1.47, 1.99, 1.37, 1.25], "images_cell_moment_muB": [0, 0, 0, 0, 0, 0, 0]}, {"minimum_eV": 1.25, "height_A": -1.08, "nearest_neighbours_A": {"O": [2.31, 2.72], "N": [2.38, 2.53], "C": [2.73, 2.76]}}, {"hop": "climbed", "top_eV": 1.53, "images_height_A": [-1.08, -1.29, -1.48, -1.48, -1.46], "images_eV": [1.25, 1.53, 1.21, 0.4, 0.0], "images_cell_moment_muB": [0.0, 1.0, 1.0, 0.0, 0.0]}, {"minimum_eV": 0.0, "height_A": -1.46, "nearest_neighbours_A": {"N": [2.37, 2.38], "O": [2.41, 2.43], "C": [2.87, 2.88]}}], "crosses_this_far_from_the_axis_A": 0.6, "higher_paths_tops_eV": [2.18]}, "structures": {"about": "Cartesian positions in Å, from r²SCAN+rVV10, of the guest and of 24 of the sheet's atoms about its way.", "cell": [[14.728, 0.0, 0.0], [-7.364, 12.755, 0.0], [0.0, 0.0, 14.0]], "empty": ["C -1.78 2.49 0.00", "O -0.57 1.84 0.00", "C -1.82 3.90 0.00", "C 1.82 -3.90 0.00", "O 0.57 -1.84 0.00", "C 1.78 -2.49 0.00", "N 1.84 0.41 0.00", "C 2.99 -0.27 0.00", "C 0.62 2.51 0.00", "C 1.84 1.75 0.00", "C -0.61 4.62 0.00", "C 0.63 3.90 0.00", "C 2.97 -1.73 0.00", "C 4.28 0.38 0.00", "C 3.06 2.50 0.00", "C 4.29 1.79 0.00", "C -4.28 -0.38 0.00", "C -3.06 -2.50 0.00", "C -2.99 0.27 0.00", "N -1.84 -0.41 0.00", "C -2.97 1.73 0.00", "C -0.63 -3.90 0.00", "C -1.84 -1.75 0.00", "C -0.62 -2.51 0.00"], "landing_from_above": ["Sr 0.05 0.21 1.51", "C -1.81 2.51 -0.04", "O -0.58 1.83 -0.15", "C -1.82 3.90 -0.05", "C 1.82 -3.90 0.10", "O 0.58 -1.85 0.34", "C 1.81 -2.51 0.14", "N 1.85 0.41 -0.02", "C 3.02 -0.29 0.00", "C 0.65 2.53 -0.08", "C 1.85 1.78 -0.07", "C -0.60 4.63 -0.08", "C 0.63 3.93 -0.08", "C 2.99 -1.73 0.06", "C 4.28 0.37 -0.04", "C 3.08 2.51 -0.07", "C 4.30 1.79 -0.06", "C -4.28 -0.37 0.02", "C -3.08 -2.51 0.05", "C -3.02 0.29 0.09", "N -1.86 -0.42 0.24", "C -2.99 1.73 0.04", "C -0.63 -3.93 0.11", "C -1.85 -1.78 0.15", "C -0.65 -2.54 0.18"], "top_of_the_path": ["Sr -0.16 0.61 -0.13", "C -1.82 2.45 0.32", "O -0.05 2.08 -2.01", "C -1.84 3.83 -0.02", "C 1.80 -3.88 0.08", "O 0.55 -1.81 0.23", "C 1.79 -2.46 0.01", "N 2.06 0.46 -0.97", "C 3.07 -0.26 -0.49", "C 0.84 2.61 -1.29", "C 2.06 1.84 -0.94", "C -0.62 4.55 -0.32", "C 0.66 3.90 -0.61", "C 2.97 -1.72 -0.22", "C 4.33 0.38 -0.26", "C 3.17 2.54 -0.46", "C 4.35 1.80 -0.24", "C -4.35 -0.39 0.43", "C -3.12 -2.53 0.42", "C -3.11 0.28 0.59", "N -1.99 -0.45 0.77", "C -3.05 1.76 0.45", "C -0.65 -3.90 0.29", "C -1.91 -1.79 0.55", "C -0.67 -2.51 0.38"]}, "run_times": ["relaxation with r²SCAN+rVV10 in our DFT code (2 atoms): 4 s on 8 vCPUs (AMD EPYC).", "starting structures, relaxed by the learned potential PET-MAD-S 1.6 (70 atoms): 54 s on 4 vCPUs (AMD EPYC).", "r²SCAN+rVV10 relaxations in our DFT code, with searches for lower electronic states, 9 runs (70 to 71 atoms): 141 to 339 s each on 16 vCPUs (AMD EPYC, AMD EPYC 9755, Intel Xeon).", "a search for resting places and paths, by the learned potential PET-MAD-S 1.6 (71 atoms): 410 s on 8 vCPUs (AMD EPYC).", "r²SCAN+rVV10 climbing elastic band in our DFT code, with a search for lower electronic states at its top, 6 runs (71 atoms): 294 to 2,986 s each on 16 vCPUs (AMD EPYC, AMD EPYC 9755, Intel Xeon).", "single points in our DFT code, with searches for lower electronic states, by r²SCAN+rVV10, rev-vdW-DF2, RPBE, 4 runs (1 to 71 atoms): 61 to 750 s each on 16 vCPUs (AMD EPYC, AMD EPYC 9755).", "HSE06+rVV10 single point in our DFT code, started from r²SCAN+rVV10's, with searches for lower electronic states, 3 runs (1 to 71 atoms): 23 to 55 s each on one H100.", "single points in our DFT code, with searches for lower electronic states, by r²SCAN+rVV10 (70 atoms): 371 s on 16 vCPUs (AMD EPYC 9755).", "HSE06+rVV10 single point in our DFT code, started from r²SCAN+rVV10's, with searches for lower electronic states (70 atoms): 43 s on one H200.", "r²SCAN+rVV10 relaxation of the solid metal in our DFT code (1 atoms): 98 s on 8 vCPUs (Intel Xeon)."]}